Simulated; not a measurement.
{"material": "amorphous ZrO₂ on Si", "family": "amorphous oxides melted in DFT on cubic channels", "design": {"channel": "Si", "host": "Zr", "guest": null, "share": 0.5, "nitrogen": 0}, "what": "one periodic stack of amorphous ZrO₂ and Si(001), with two interfaces", "formula": "Zr37O90Si88", "method": "A stack is periodic, with two abrupt interfaces on Si(001), and has no native oxide, interlayer, hydrogen or fixed charge. The insulator has just enough extra anions to take the electrons of the faces' cut bonds. The insulator was first melted and quenched between the faces by the learned potential PET-MAD. It was melted again by Langevin dynamics in r²SCAN (420 eV, Γ point, steps of 3 fs, every mass set to 25 u), for 3.6 ps at 4500 K, and cooled over 8.1 ps. The channel was held as the potential had left it, and its outer three planes were freed below 1100 K. Then r²SCAN relaxed it for up to about eight steps at one k-point, with the channel's inner planes held, and lined up the two sides by the potentials at their atoms. The insulator's edges are medians over 6 cells of the glass alone, which PET-MAD quenched and r²SCAN relaxed. They are from PBE0 with 1/ε∞ of exact exchange, in one snapshot of PET-MAD's zero-point and 300 K vibrations. The channel's edges are HSE06's at r²SCAN's lattice, with the valence edge raised as spin–orbit coupling raises r²SCAN's. The code is our DFT code, but for the channel's lattice and spin–orbit shift and the glass's ε∞, which are VASP's.", "check_against_measurements": {"summary": "This method failed its check, on eight pairs whose measured values were already known, all by internal photoemission in one group. The insulator's conduction edge over the channel's valence edge was 0.46 eV off about its mean miss (root mean square), where 0.35 was asked. The same stacks gave about 0.6 without the DFT melt, and one value for every pair would give 0.22. The edge lay 0.4 eV too low on silicon, on average, with ZrO₂'s 0.9 eV too low, and 0.4 eV too high on Ge and GaAs. Barriers for holes weren't scored. The channel's gap, which the barrier for electrons subtracts, is unchecked, as are the density, the permittivity and the bonds.", "properties": {}}, "caveats": ["The channel's faces keep much of the shape that the potential gave them. In trials, about three quarters of silicon's bonds to the insulator outlasted the DFT melt, and a third of Ge's and GaAs's. A silica-rich glass may melt only in part, as half or more of a silica layer's bonds outlasted it too.", "A stack has a gap if r²SCAN gives it over 0.3 eV at its one k-point. The others are averaged in, and the mean is unsound if they are the majority.", "By our own rule, a cell is partly crystallised if its cations' strongest Bragg peak is over half a perfect crystal's. Glassy ones have 0.15 to 0.4 of it, and some lie between.", "The hybrid's gaps of these glasses can miss those of real films by about 2 eV either way. Silica's is 9.9 eV against a measured 8.9 (Afanas'ev and Stesmans, 2000)."], "against_photoemission": "In this design's mean, the insulator's conduction edge over the channel's valence edge is 0.56 eV below the median of 3 series of measurements (whose values span 1.0 eV), and the barrier for holes is 0.21 eV above the median of 3 series of measurements (whose values span 0.6 eV). Without the DFT melt, the insulator's conduction edge over the channel's valence edge is 0.84 eV below the median of 3 series of measurements (whose values span 1.0 eV), and the barrier for holes is 0.49 eV above the median of 3 series of measurements (whose values span 0.6 eV).", "this_stack": {"electron_barrier_ev": 1.136, "hole_barrier_ev": 3.195, "r2scan_gap_at_one_k_point_ev": 1.336}, "mean_of_all_stacks": {"electron_barrier_ev": 1.119, "hole_barrier_ev": 3.212, "percent_with_a_gap": 100.0}, "partly_crystallised": false, "strongest_bragg_peak_of_the_cations": 0.304, "mean_atom_of_the_channel_faces": {"bonds_to_insulator_anions": 2.0, "bonds_to_insulator_cations": 0.0, "bonds_along_the_face": 0.0, "share_with_under_four_bonds": 0.0}, "largest_force_left_ev_angstrom": 0.131, "without_the_dft_melt": {"electron_barrier_ev": null, "hole_barrier_ev": null, "why_null": "On silicon, melts by this potential put the conduction edges of Al₂O₃, AlN and ZrO₂ 0.9 to 1.7 eV below those from internal photoemission, so such melts' barriers are left null where the cations are mostly Al or mostly Zr."}, "share_of_face_bonds_that_outlasted_the_dft_melt": 0.59, "share_of_insulator_bonds_that_outlasted_it": 0.13, "oxygen_oxygen_bonds": 0, "structure_from_learned_potential": {"lattice_angstrom": [[10.88, 0.0, 0.0], [0.0, 10.88, 0.0], [0.0, 0.0, 30.12]], "sites_fractional": [["Si", 0.0232, 0.0214, 0.4501], ["Si", 0.2174, 0.241, 0.4509], ["Si", 0.0234, 0.5285, 0.4462], ["Si", 0.2336, 0.7356, 0.448], ["Si", 0.5201, 0.0263, 0.4574], ["Si", 0.7397, 0.2232, 0.4474], ["Si", 0.5319, 0.5313, 0.4557], ["Si", 0.74, 0.74, 0.4584], ["Si", 0.1229, 0.3797, 0.4022], ["Si", 0.374, 0.1314, 0.4115], ["Si", 0.1287, 0.8798, 0.405], ["Si", 0.3835, 0.6265, 0.4081], ["Si", 0.6312, 0.3812, 0.4098], ["Si", 0.8789, 0.1189, 0.4031], ["Si", 0.625, 0.8775, 0.4118], ["Si", 0.8729, 0.6356, 0.4075], ["Si", 0.9987, 0.2508, 0.3595], ["Si", 0.2561, 0.0054, 0.3621], ["Si", 0.0005, 0.7545, 0.3612], ["Si", 0.257, 0.503, 0.3611], ["Si", 0.5011, 0.2549, 0.3642], ["Si", 0.7478, 0.995, 0.3616], ["Si", 0.5034, 0.7543, 0.3629], ["Si", 0.7529, 0.5032, 0.3624], ["Si", 0.125, 0.125, 0.3161], ["Si", 0.375, 0.375, 0.3161], ["Si", 0.125, 0.625, 0.3161], ["Si", 0.375, 0.875, 0.3161], ["Si", 0.625, 0.125, 0.3161], ["Si", 0.875, 0.375, 0.3161], ["Si", 0.625, 0.625, 0.3161], ["Si", 0.875, 0.875, 0.3161], ["Si", 0.0, 0.0, 0.2709], ["Si", 0.25, 0.25, 0.2709], ["Si", 0.0, 0.5, 0.2709], ["Si", 0.25, 0.75, 0.2709], ["Si", 0.5, 0.0, 0.2709], ["Si", 0.75, 0.25, 0.2709], ["Si", 0.5, 0.5, 0.2709], ["Si", 0.75, 0.75, 0.2709], ["Si", 0.125, 0.375, 0.2258], ["Si", 0.375, 0.125, 0.2258], ["Si", 0.125, 0.875, 0.2258], ["Si", 0.375, 0.625, 0.2258], ["Si", 0.625, 0.375, 0.2258], ["Si", 0.875, 0.125, 0.2258], ["Si", 0.625, 0.875, 0.2258], ["Si", 0.875, 0.625, 0.2258], ["Si", 0.0, 0.25, 0.1806], ["Si", 0.25, 0.0, 0.1806], ["Si", 0.0, 0.75, 0.1806], ["Si", 0.25, 0.5, 0.1806], ["Si", 0.5, 0.25, 0.1806], ["Si", 0.75, 0.0, 0.1806], ["Si", 0.5, 0.75, 0.1806], ["Si", 0.75, 0.5, 0.1806], ["Si", 0.125, 0.125, 0.1355], ["Si", 0.375, 0.375, 0.1355], ["Si", 0.125, 0.625, 0.1355], ["Si", 0.375, 0.875, 0.1355], ["Si", 0.625, 0.125, 0.1355], ["Si", 0.875, 0.375, 0.1355], ["Si", 0.625, 0.625, 0.1355], ["Si", 0.875, 0.875, 0.1355], ["Si", 0.9991, 0.0028, 0.0894], ["Si", 0.2448, 0.2532, 0.0909], ["Si", 0.9964, 0.505, 0.0881], ["Si", 0.2462, 0.7531, 0.0892], ["Si", 0.5036, 0.9993, 0.0908], ["Si", 0.7491, 0.2502, 0.0896], ["Si", 0.5047, 0.5012, 0.0892], ["Si", 0.7441, 0.7521, 0.0868], ["Si", 0.1246, 0.3789, 0.0438], ["Si", 0.3772, 0.1279, 0.0501], ["Si", 0.1193, 0.8779, 0.0424], ["Si", 0.3819, 0.6339, 0.0459], ["Si", 0.6268, 0.3723, 0.0424], ["Si", 0.878, 0.1317, 0.0438], ["Si", 0.6222, 0.8853, 0.0396], ["Si", 0.8664, 0.625, 0.0399], ["Si", 0.986, 0.2711, 0.9965], ["Si", 0.2683, 0.9972, 0.0041], ["Si", 0.9666, 0.7779, 0.9969], ["Si", 0.2786, 0.4861, 0.0046], ["Si", 0.4736, 0.2664, 0.0014], ["Si", 0.7685, 0.9998, 0.9957], ["Si", 0.4712, 0.7808, 0.9955], ["Si", 0.768, 0.4699, 0.9934], ["Zr", 0.2838, 0.5196, 0.6192], ["O", 0.6529, 0.9228, 0.791], ["O", 0.2761, 0.788, 0.4963], ["Zr", 0.7887, 0.3226, 0.6852], ["O", 0.0495, 0.2113, 0.7689], ["O", 0.5054, 0.825, 0.8538], ["O", 0.7785, 0.272, 0.7515], ["O", 0.6255, 0.1319, 0.4598], ["O", 0.3969, 0.8793, 0.7756], ["Zr", 0.0415, 0.7745, 0.6443], ["O", 0.6851, 0.9485, 0.7015], ["O", 0.6612, 0.1734, 0.6804], ["Zr", 0.7038, 0.4518, 0.8797], ["Zr", 0.744, 0.0363, 0.6422], ["Zr", 0.4476, 0.2179, 0.8907], ["Zr", 0.5593, 0.844, 0.7346], ["O", 0.8162, 0.6283, 0.872], ["O", 0.8883, 0.0695, 0.7034], ["O", 0.166, 0.8958, 0.9003], ["Zr", 0.6924, 0.7588, 0.8387], ["Zr", 0.7779, 0.0798, 0.883], ["O", 0.8132, 0.271, 0.8714], ["Zr", 0.5274, 0.2767, 0.6377], ["O", 0.1686, 0.3734, 0.603], ["O", 0.1287, 0.1604, 0.8501], ["O", 0.1111, 0.1007, 0.5911], ["O", 0.2331, 0.3142, 0.4981], ["O", 0.3166, 0.6927, 0.8742], ["O", 0.9893, 0.4709, 0.4942], ["O", 0.7909, 0.8827, 0.8724], ["O", 0.6602, 0.401, 0.648], ["O", 0.4134, 0.6551, 0.5818], ["O", 0.5977, 0.9097, 0.6156], ["Zr", 0.2591, 0.8405, 0.7285], ["O", 0.3824, 0.0218, 0.8817], ["O", 0.1296, 0.6304, 0.4584], ["O", 0.9762, 0.3525, 0.6812], ["O", 0.0019, 0.738, 0.9469], ["O", 0.485, 0.4904, 0.5045], ["Zr", 0.2346, 0.0401, 0.6298], ["O", 0.1214, 0.1298, 0.4622], ["O", 0.2437, 0.077, 0.9603], ["O", 0.0358, 0.2158, 0.9504], ["O", 0.3569, 0.884, 0.9824], ["O", 0.9579, 0.0152, 0.8992], ["O", 0.8606, 0.809, 0.6162], ["O", 0.8877, 0.7756, 0.6988], ["Zr", 0.9009, 0.8838, 0.5487], ["O", 0.4923, 0.9974, 0.51], ["Zr", 0.7806, 0.6641, 0.6557], ["Zr", 0.9581, 0.5687, 0.8331], ["Zr", 0.2095, 0.3034, 0.8216], ["O", 0.8094, 0.2395, 0.4942], ["O", 0.0915, 0.9128, 0.7579], ["O", 0.0778, 0.5686, 0.8831], ["O", 0.3184, 0.4945, 0.8287], ["O", 0.7981, 0.518, 0.7086], ["Zr", 0.7947, 0.2381, 0.5587], ["O", 0.9688, 0.3081, 0.5627], ["O", 0.5399, 0.1, 0.7587], ["O", 0.1471, 0.1684, 0.6717], ["O", 0.5534, 0.3553, 0.8754], ["Zr", 0.4864, 0.002, 0.8219], ["O", 0.3967, 0.1311, 0.6165], ["O", 0.3764, 0.3777, 0.9913], ["Zr", 0.2455, 0.7524, 0.5599], ["O", 0.6264, 0.1509, 0.5936], ["O", 0.3416, 0.9028, 0.5909], ["Zr", 0.6936, 0.5442, 0.7653], ["O", 0.4927, 0.7506, 0.9435], ["Zr", 0.36, 0.8514, 0.9071], ["Zr", 0.4207, 0.6474, 0.8181], ["O", 0.8317, 0.0943, 0.8085], ["O", 0.3723, 0.1767, 0.8141], ["O", 0.5, 0.2061, 0.9532], ["O", 0.2067, 0.6915, 0.627], ["O", 0.2416, 0.549, 0.9581], ["O", 0.0104, 0.7569, 0.8281], ["O", 0.2035, 0.5647, 0.5536], ["Zr", 0.8964, 0.2731, 0.8082], ["O", 0.6478, 0.6438, 0.6058], ["O", 0.7358, 0.0602, 0.9478], ["O", 0.0071, 0.5742, 0.7649], ["O", 0.8817, 0.3746, 0.9851], ["O", 0.2761, 0.3424, 0.758], ["O", 0.1459, 0.9175, 0.6698], ["Zr", 0.3799, 0.1877, 0.7443], ["O", 0.6374, 0.6337, 0.4704], ["O", 0.0722, 0.824, 0.5743], ["O", 0.8489, 0.2102, 0.6297], ["O", 0.8206, 0.0319, 0.5742], ["Zr", 0.0388, 0.5191, 0.7017], ["O", 0.7993, 0.4499, 0.8123], ["Zr", 0.04, 0.2513, 0.6242], ["O", 0.7105, 0.4911, 0.9444], ["Zr", 0.4948, 0.737, 0.6363], ["O", 0.2842, 0.3247, 0.8879], ["O", 0.5316, 0.466, 0.7554], ["O", 0.1151, 0.7119, 0.7099], ["Zr", 0.3689, 0.4895, 0.7247], ["O", 0.6244, 0.7135, 0.6887], ["O", 0.794, 0.7873, 0.5061], ["Zr", 0.2437, 0.5225, 0.8932], ["Zr", 0.1167, 0.4076, 0.5358], ["O", 0.9758, 0.9658, 0.4967], ["O", 0.0401, 0.3915, 0.8262], ["O", 0.8661, 0.8874, 0.9873], ["Zr", 0.0675, 0.0819, 0.7256], ["O", 0.5997, 0.1045, 0.8613], ["O", 0.2088, 0.4797, 0.683], ["O", 0.8054, 0.6978, 0.786], ["O", 0.4124, 0.8443, 0.6872], ["Zr", 0.561, 0.5098, 0.5645], ["Zr", 0.9751, 0.7635, 0.7576], ["Zr", 0.7298, 0.0808, 0.7504], ["O", 0.2744, 0.0476, 0.7274], ["Zr", 0.9865, 0.83, 0.8903], ["O", 0.6913, 0.3876, 0.5584], ["Zr", 0.1225, 0.0932, 0.9098], ["Zr", 0.4949, 0.0142, 0.5761], ["O", 0.4264, 0.3027, 0.6923], ["O", 0.9646, 0.5953, 0.6462], ["O", 0.4198, 0.5782, 0.6659], ["O", 0.5763, 0.6987, 0.7763], ["O", 0.4386, 0.4057, 0.5979], ["O", 0.3287, 0.6547, 0.7553], ["O", 0.5937, 0.5838, 0.8446]]}, "structure_after_r2scan_melt": {"lattice_angstrom": [[10.88, 0.0, 0.0], [0.0, 10.88, 0.0], [0.0, 0.0, 30.12]], "sites_fractional": [["Si", 0.0106, 0.0253, 0.4513], ["Si", 0.2263, 0.2251, 0.4534], ["Si", 0.0208, 0.5224, 0.4528], ["Si", 0.2191, 0.7456, 0.4472], ["Si", 0.5196, 0.0259, 0.4555], ["Si", 0.7204, 0.2465, 0.4536], ["Si", 0.5103, 0.5271, 0.4549], ["Si", 0.7254, 0.7309, 0.459], ["Si", 0.1268, 0.3785, 0.4087], ["Si", 0.3745, 0.1213, 0.4084], ["Si", 0.109, 0.8842, 0.4031], ["Si", 0.374, 0.6353, 0.4089], ["Si", 0.6111, 0.3798, 0.4091], ["Si", 0.8659, 0.1356, 0.4095], ["Si", 0.632, 0.8849, 0.4125], ["Si", 0.8691, 0.6269, 0.4112], ["Si", 0.9987, 0.2556, 0.3637], ["Si", 0.2502, 0.999, 0.3611], ["Si", 0.9905, 0.7449, 0.3609], ["Si", 0.2533, 0.5032, 0.3631], ["Si", 0.4951, 0.249, 0.3622], ["Si", 0.7533, 0.0017, 0.3623], ["Si", 0.5039, 0.7569, 0.3641], ["Si", 0.7479, 0.4961, 0.3638], ["Si", 0.125, 0.125, 0.3161], ["Si", 0.375, 0.375, 0.3161], ["Si", 0.125, 0.625, 0.3161], ["Si", 0.375, 0.875, 0.3161], ["Si", 0.625, 0.125, 0.3161], ["Si", 0.875, 0.375, 0.3161], ["Si", 0.625, 0.625, 0.3161], ["Si", 0.875, 0.875, 0.3161], ["Si", 0.0, 0.0, 0.2709], ["Si", 0.25, 0.25, 0.2709], ["Si", 0.0, 0.5, 0.2709], ["Si", 0.25, 0.75, 0.2709], ["Si", 0.5, 0.0, 0.2709], ["Si", 0.75, 0.25, 0.2709], ["Si", 0.5, 0.5, 0.2709], ["Si", 0.75, 0.75, 0.2709], ["Si", 0.125, 0.375, 0.2258], ["Si", 0.375, 0.125, 0.2258], ["Si", 0.125, 0.875, 0.2258], ["Si", 0.375, 0.625, 0.2258], ["Si", 0.625, 0.375, 0.2258], ["Si", 0.875, 0.125, 0.2258], ["Si", 0.625, 0.875, 0.2258], ["Si", 0.875, 0.625, 0.2258], ["Si", 0.0, 0.25, 0.1806], ["Si", 0.25, 0.0, 0.1806], ["Si", 0.0, 0.75, 0.1806], ["Si", 0.25, 0.5, 0.1806], ["Si", 0.5, 0.25, 0.1806], ["Si", 0.75, 0.0, 0.1806], ["Si", 0.5, 0.75, 0.1806], ["Si", 0.75, 0.5, 0.1806], ["Si", 0.125, 0.125, 0.1355], ["Si", 0.375, 0.375, 0.1355], ["Si", 0.125, 0.625, 0.1355], ["Si", 0.375, 0.875, 0.1355], ["Si", 0.625, 0.125, 0.1355], ["Si", 0.875, 0.375, 0.1355], ["Si", 0.625, 0.625, 0.1355], ["Si", 0.875, 0.875, 0.1355], ["Si", 0.0047, 0.9962, 0.0902], ["Si", 0.247, 0.2498, 0.0915], ["Si", 0.9983, 0.5031, 0.0876], ["Si", 0.2489, 0.745, 0.0898], ["Si", 0.5022, 0.9966, 0.0897], ["Si", 0.753, 0.2431, 0.0883], ["Si", 0.5071, 0.4921, 0.0885], ["Si", 0.7505, 0.7479, 0.0871], ["Si", 0.1217, 0.3684, 0.0437], ["Si", 0.3698, 0.1222, 0.0483], ["Si", 0.1219, 0.8681, 0.0433], ["Si", 0.3774, 0.6168, 0.0455], ["Si", 0.6261, 0.3607, 0.04], ["Si", 0.881, 0.1161, 0.0441], ["Si", 0.6185, 0.8726, 0.0399], ["Si", 0.8667, 0.6176, 0.0365], ["Si", 0.9873, 0.2585, 0.9964], ["Si", 0.2699, 0.9759, 0.0029], ["Si", 0.9748, 0.7701, 0.9957], ["Si", 0.2753, 0.4683, 0.0014], ["Si", 0.4717, 0.2501, 0.9984], ["Si", 0.7688, 0.9814, 0.9974], ["Si", 0.4676, 0.7612, 0.9981], ["Si", 0.7658, 0.4571, 0.9915], ["Zr", 0.3685, 0.5269, 0.6999], ["O", 0.6542, 0.301, 0.6067], ["O", 0.2397, 0.8094, 0.4965], ["Zr", 0.4935, 0.247, 0.6362], ["O", 0.4907, 0.7015, 0.9488], ["O", 0.2207, 0.4023, 0.6718], ["O", 0.8035, 0.0855, 0.6612], ["O", 0.6182, 0.1387, 0.4754], ["O", 0.6215, 0.3775, 0.8092], ["Zr", 0.1255, 0.8981, 0.7381], ["O", 0.4649, 0.7293, 0.8231], ["O", 0.7114, 0.006, 0.5562], ["Zr", 0.3222, 0.8686, 0.8307], ["Zr", 0.8432, 0.2037, 0.7078], ["Zr", 0.5151, 0.7462, 0.7581], ["Zr", 0.84, 0.6336, 0.7205], ["O", 0.688, 0.8302, 0.9048], ["O", 0.6995, 0.7613, 0.7679], ["O", 0.865, 0.8696, 0.9847], ["Zr", 0.5549, 0.7261, 0.8863], ["Zr", 0.8092, 0.9594, 0.8959], ["O", 0.6285, 0.2375, 0.8764], ["Zr", 0.4377, 0.5429, 0.5674], ["O", 0.9889, 0.9715, 0.91], ["O", 0.0899, 0.2029, 0.8487], ["O", 0.3848, 0.3777, 0.5903], ["O", 0.1096, 0.3145, 0.5793], ["O", 0.7019, 0.6117, 0.8583], ["O", 0.9987, 0.4861, 0.5066], ["O", 0.4566, 0.9235, 0.8791], ["O", 0.9695, 0.9643, 0.7532], ["O", 0.457, 0.4905, 0.503], ["O", 0.0151, 0.2716, 0.6836], ["Zr", 0.2062, 0.2318, 0.7047], ["O", 0.1939, 0.7697, 0.784], ["O", 0.1198, 0.6367, 0.467], ["O", 0.6181, 0.8283, 0.628], ["O", 0.7064, 0.4715, 0.9421], ["O", 0.8167, 0.6348, 0.6098], ["Zr", 0.907, 0.9846, 0.5607], ["O", 0.1144, 0.1299, 0.4653], ["O", 0.0447, 0.211, 0.95], ["O", 0.0387, 0.7347, 0.9486], ["O", 0.3669, 0.8685, 0.9885], ["O", 0.8924, 0.8271, 0.8503], ["O", 0.7805, 0.5153, 0.7676], ["O", 0.4162, 0.5984, 0.6371], ["Zr", 0.2919, 0.2225, 0.5648], ["O", 0.4592, 0.9621, 0.4991], ["Zr", 0.7271, 0.4748, 0.6309], ["Zr", 0.6623, 0.4329, 0.8783], ["Zr", 0.45, 0.7775, 0.6485], ["O", 0.8754, 0.1713, 0.5563], ["O", 0.929, 0.7203, 0.7723], ["O", 0.4299, 0.9145, 0.7729], ["O", 0.2213, 0.0096, 0.7908], ["O", 0.6302, 0.2224, 0.7435], ["Zr", 0.6935, 0.7405, 0.5741], ["O", 0.8373, 0.8589, 0.6058], ["O", 0.1063, 0.8329, 0.6712], ["O", 0.6221, 0.5577, 0.5815], ["O", 0.4931, 0.5222, 0.8858], ["Zr", 0.0567, 0.4269, 0.6435], ["O", 0.9683, 0.5666, 0.678], ["O", 0.3795, 0.3666, 0.9868], ["Zr", 0.1156, 0.6543, 0.5415], ["O", 0.4988, 0.7545, 0.5614], ["O", 0.5323, 0.0994, 0.6714], ["Zr", 0.6326, 0.4199, 0.7416], ["O", 0.7386, 0.0456, 0.949], ["Zr", 0.2639, 0.1784, 0.8067], ["Zr", 0.516, 0.0584, 0.7382], ["O", 0.2535, 0.7002, 0.8678], ["O", 0.715, 0.0038, 0.7415], ["O", 0.4911, 0.1697, 0.9531], ["O", 0.1344, 0.2634, 0.7676], ["O", 0.2301, 0.5184, 0.9528], ["O", 0.1885, 0.044, 0.6984], ["O", 0.7652, 0.7607, 0.5106], ["Zr", 0.9836, 0.3176, 0.8134], ["O", 0.8494, 0.8014, 0.6874], ["O", 0.1867, 0.9268, 0.872], ["O", 0.2417, 0.455, 0.8439], ["O", 0.8839, 0.3637, 0.985], ["O", 0.5467, 0.878, 0.7035], ["O", 0.7651, 0.3562, 0.69], ["Zr", 0.7215, 0.9255, 0.6726], ["O", 0.6161, 0.6291, 0.464], ["O", 0.3243, 0.8705, 0.6148], ["O", 0.0764, 0.5853, 0.6015], ["O", 0.7622, 0.3026, 0.5025], ["Zr", 0.6748, 0.1973, 0.8108], ["O", 0.7634, 0.0305, 0.8358], ["Zr", 0.8236, 0.8944, 0.7855], ["O", 0.8466, 0.411, 0.8506], ["Zr", 0.3575, 0.8721, 0.544], ["O", 0.2346, 0.0393, 0.9562], ["O", 0.5061, 0.5551, 0.7492], ["O", 0.2876, 0.1766, 0.6365], ["Zr", 0.1913, 0.9984, 0.6311], ["O", 0.8568, 0.2275, 0.7779], ["O", 0.9562, 0.9652, 0.4959], ["Zr", 0.3111, 0.5433, 0.8948], ["Zr", 0.9503, 0.3319, 0.5484], ["O", 0.2627, 0.0363, 0.5628], ["O", 0.5066, 0.1149, 0.8131], ["O", 0.0302, 0.6293, 0.8557], ["Zr", 0.8655, 0.6025, 0.8246], ["O", 0.3577, 0.1897, 0.7434], ["O", 0.2786, 0.2722, 0.5016], ["O", 0.6845, 0.5705, 0.687], ["O", 0.0412, 0.801, 0.5691], ["Zr", 0.9724, 0.7394, 0.6313], ["Zr", 0.1668, 0.584, 0.8028], ["Zr", 0.4847, 0.1063, 0.8907], ["O", 0.287, 0.6533, 0.5555], ["Zr", 0.0616, 0.7949, 0.8865], ["O", 0.034, 0.0326, 0.6061], ["Zr", 0.1281, 0.0969, 0.9064], ["Zr", 0.6666, 0.1739, 0.5502], ["O", 0.8925, 0.399, 0.6045], ["O", 0.4974, 0.3807, 0.6852], ["O", 0.0135, 0.4847, 0.7903], ["O", 0.4854, 0.1659, 0.571], ["O", 0.3766, 0.7201, 0.707], ["O", 0.2451, 0.5219, 0.7482], ["O", 0.3142, 0.1551, 0.8731]]}, "structure_after_r2scan": {"lattice_angstrom": [[10.88, 0.0, 0.0], [0.0, 10.88, 0.0], [0.0, 0.0, 30.12]], "sites_fractional": [["Si", 0.0155, 0.0264, 0.452], ["Si", 0.2307, 0.2265, 0.4528], ["Si", 0.0273, 0.5224, 0.4536], ["Si", 0.2246, 0.7493, 0.4474], ["Si", 0.5254, 0.0244, 0.4553], ["Si", 0.7239, 0.2433, 0.4539], ["Si", 0.5137, 0.5292, 0.4552], ["Si", 0.7324, 0.7308, 0.4586], ["Si", 0.1305, 0.3769, 0.4089], ["Si", 0.3775, 0.1235, 0.409], ["Si", 0.1158, 0.8854, 0.4041], ["Si", 0.3743, 0.6341, 0.4086], ["Si", 0.6149, 0.381, 0.4092], ["Si", 0.8696, 0.1333, 0.4093], ["Si", 0.6342, 0.8802, 0.4115], ["Si", 0.8744, 0.6258, 0.4114], ["Si", 0.9995, 0.254, 0.3628], ["Si", 0.2535, 0.0012, 0.3612], ["Si", 0.9959, 0.7488, 0.3619], ["Si", 0.2535, 0.5033, 0.3624], ["Si", 0.498, 0.251, 0.3622], ["Si", 0.7529, 0.002, 0.3625], ["Si", 0.5039, 0.7569, 0.3633], ["Si", 0.7504, 0.4994, 0.3635], ["Si", 0.125, 0.125, 0.3161], ["Si", 0.375, 0.375, 0.3161], ["Si", 0.125, 0.625, 0.3161], ["Si", 0.375, 0.875, 0.3161], ["Si", 0.625, 0.125, 0.3161], ["Si", 0.875, 0.375, 0.3161], ["Si", 0.625, 0.625, 0.3161], ["Si", 0.875, 0.875, 0.3161], ["Si", 0.0, 0.0, 0.2709], ["Si", 0.25, 0.25, 0.2709], ["Si", 0.0, 0.5, 0.2709], ["Si", 0.25, 0.75, 0.2709], ["Si", 0.5, 0.0, 0.2709], ["Si", 0.75, 0.25, 0.2709], ["Si", 0.5, 0.5, 0.2709], ["Si", 0.75, 0.75, 0.2709], ["Si", 0.125, 0.375, 0.2258], ["Si", 0.375, 0.125, 0.2258], ["Si", 0.125, 0.875, 0.2258], ["Si", 0.375, 0.625, 0.2258], ["Si", 0.625, 0.375, 0.2258], ["Si", 0.875, 0.125, 0.2258], ["Si", 0.625, 0.875, 0.2258], ["Si", 0.875, 0.625, 0.2258], ["Si", 0.0, 0.25, 0.1806], ["Si", 0.25, 0.0, 0.1806], ["Si", 0.0, 0.75, 0.1806], ["Si", 0.25, 0.5, 0.1806], ["Si", 0.5, 0.25, 0.1806], ["Si", 0.75, 0.0, 0.1806], ["Si", 0.5, 0.75, 0.1806], ["Si", 0.75, 0.5, 0.1806], ["Si", 0.125, 0.125, 0.1355], ["Si", 0.375, 0.375, 0.1355], ["Si", 0.125, 0.625, 0.1355], ["Si", 0.375, 0.875, 0.1355], ["Si", 0.625, 0.125, 0.1355], ["Si", 0.875, 0.375, 0.1355], ["Si", 0.625, 0.625, 0.1355], ["Si", 0.875, 0.875, 0.1355], ["Si", 0.0018, 0.9996, 0.0901], ["Si", 0.2495, 0.2484, 0.091], ["Si", 0.0009, 0.5006, 0.0873], ["Si", 0.2504, 0.7461, 0.0896], ["Si", 0.5075, 0.9939, 0.0897], ["Si", 0.7519, 0.2466, 0.0888], ["Si", 0.5069, 0.4955, 0.0885], ["Si", 0.7512, 0.7458, 0.0863], ["Si", 0.127, 0.3687, 0.0433], ["Si", 0.3776, 0.1211, 0.0491], ["Si", 0.1248, 0.8736, 0.0447], ["Si", 0.3777, 0.6193, 0.0445], ["Si", 0.6281, 0.3655, 0.0404], ["Si", 0.8798, 0.1228, 0.0431], ["Si", 0.6245, 0.8692, 0.0387], ["Si", 0.8751, 0.6202, 0.0372], ["Si", 0.9911, 0.2599, 0.996], ["Si", 0.2763, 0.9801, 0.0044], ["Si", 0.9833, 0.7769, 0.9966], ["Si", 0.2779, 0.4694, 0.0011], ["Si", 0.4757, 0.2529, 0.9994], ["Si", 0.7719, 0.9842, 0.9973], ["Si", 0.4702, 0.761, 0.9951], ["Si", 0.775, 0.4609, 0.9927], ["Zr", 0.3881, 0.531, 0.7015], ["O", 0.6688, 0.3021, 0.6065], ["O", 0.2499, 0.8111, 0.4962], ["Zr", 0.5054, 0.2534, 0.6367], ["O", 0.4875, 0.704, 0.9448], ["O", 0.2407, 0.4073, 0.6742], ["O", 0.8232, 0.0892, 0.6585], ["O", 0.6229, 0.1358, 0.4753], ["O", 0.6484, 0.3825, 0.8091], ["Zr", 0.1519, 0.8986, 0.739], ["O", 0.4898, 0.734, 0.8241], ["O", 0.7265, 0.0073, 0.5579], ["Zr", 0.3483, 0.8748, 0.8322], ["Zr", 0.8517, 0.1977, 0.7093], ["Zr", 0.5382, 0.7533, 0.7586], ["Zr", 0.8608, 0.6406, 0.7215], ["O", 0.7179, 0.8148, 0.9086], ["O", 0.7231, 0.7686, 0.7659], ["O", 0.8762, 0.8788, 0.9834], ["Zr", 0.5815, 0.7254, 0.8853], ["Zr", 0.8212, 0.9564, 0.896], ["O", 0.6532, 0.2394, 0.8784], ["Zr", 0.4509, 0.5483, 0.5685], ["O", 0.0021, 0.9803, 0.9066], ["O", 0.1171, 0.2105, 0.8497], ["O", 0.3988, 0.3794, 0.5906], ["O", 0.1285, 0.3168, 0.5804], ["O", 0.7273, 0.6145, 0.8569], ["O", 0.0076, 0.4849, 0.5073], ["O", 0.489, 0.9272, 0.8789], ["O", 0.9984, 0.9702, 0.7571], ["O", 0.4639, 0.4927, 0.504], ["O", 0.0338, 0.2702, 0.6857], ["Zr", 0.2205, 0.2345, 0.7052], ["O", 0.2242, 0.7775, 0.7862], ["O", 0.1262, 0.6383, 0.467], ["O", 0.639, 0.8239, 0.6287], ["O", 0.7221, 0.481, 0.9426], ["O", 0.8373, 0.6329, 0.6086], ["Zr", 0.9224, 0.9872, 0.5622], ["O", 0.1163, 0.1334, 0.4662], ["O", 0.0478, 0.212, 0.9493], ["O", 0.0481, 0.7472, 0.9485], ["O", 0.3711, 0.8719, 0.9886], ["O", 0.9104, 0.8235, 0.8494], ["O", 0.8064, 0.5204, 0.7678], ["O", 0.4306, 0.6054, 0.6374], ["Zr", 0.3071, 0.2234, 0.5645], ["O", 0.4691, 0.96, 0.4993], ["Zr", 0.7458, 0.4746, 0.6313], ["Zr", 0.6875, 0.4368, 0.8785], ["Zr", 0.4696, 0.782, 0.6503], ["O", 0.8897, 0.1734, 0.5576], ["O", 0.9542, 0.7242, 0.7724], ["O", 0.4577, 0.9208, 0.7745], ["O", 0.2482, 0.0155, 0.7928], ["O", 0.6547, 0.2266, 0.7441], ["Zr", 0.7097, 0.74, 0.5736], ["O", 0.855, 0.8598, 0.6057], ["O", 0.1239, 0.8354, 0.6716], ["O", 0.6357, 0.5571, 0.5831], ["O", 0.5194, 0.527, 0.8863], ["Zr", 0.0734, 0.4284, 0.6449], ["O", 0.9895, 0.5714, 0.6787], ["O", 0.3804, 0.365, 0.9857], ["Zr", 0.1277, 0.6547, 0.5416], ["O", 0.5145, 0.7544, 0.5611], ["O", 0.549, 0.1052, 0.6721], ["Zr", 0.6571, 0.4262, 0.7407], ["O", 0.7382, 0.0423, 0.9482], ["Zr", 0.2929, 0.1815, 0.8073], ["Zr", 0.5343, 0.0674, 0.7379], ["O", 0.2788, 0.7087, 0.8699], ["O", 0.7489, 0.0148, 0.7388], ["O", 0.5035, 0.1778, 0.9536], ["O", 0.1615, 0.2669, 0.7684], ["O", 0.2392, 0.5266, 0.953], ["O", 0.2051, 0.0451, 0.6999], ["O", 0.7732, 0.7606, 0.5099], ["Zr", 0.0088, 0.3213, 0.8135], ["O", 0.8706, 0.8032, 0.6871], ["O", 0.2093, 0.9338, 0.8742], ["O", 0.2728, 0.4638, 0.8479], ["O", 0.8871, 0.3637, 0.985], ["O", 0.571, 0.8829, 0.7033], ["O", 0.7846, 0.3564, 0.6896], ["Zr", 0.7432, 0.93, 0.6714], ["O", 0.6238, 0.6284, 0.4641], ["O", 0.344, 0.8718, 0.6163], ["O", 0.0904, 0.5801, 0.6013], ["O", 0.7689, 0.2981, 0.5022], ["Zr", 0.6956, 0.2023, 0.8122], ["O", 0.7762, 0.0263, 0.835], ["Zr", 0.85, 0.8974, 0.7861], ["O", 0.875, 0.4143, 0.8518], ["Zr", 0.3697, 0.8697, 0.544], ["O", 0.239, 0.0488, 0.9591], ["O", 0.5275, 0.5582, 0.7489], ["O", 0.3048, 0.1772, 0.6373], ["Zr", 0.2083, 0.9993, 0.6318], ["O", 0.8795, 0.229, 0.7797], ["O", 0.9662, 0.9665, 0.4976], ["Zr", 0.3392, 0.5538, 0.899], ["Zr", 0.9681, 0.3326, 0.5502], ["O", 0.2766, 0.0358, 0.5629], ["O", 0.522, 0.1308, 0.8131], ["O", 0.0555, 0.6359, 0.8569], ["Zr", 0.8944, 0.6032, 0.8256], ["O", 0.379, 0.1896, 0.7423], ["O", 0.2853, 0.2686, 0.5007], ["O", 0.7074, 0.5747, 0.6875], ["O", 0.0588, 0.801, 0.569], ["Zr", 0.9906, 0.7394, 0.6316], ["Zr", 0.1977, 0.5905, 0.8067], ["Zr", 0.508, 0.1119, 0.8919], ["O", 0.2994, 0.6565, 0.5564], ["Zr", 0.0825, 0.8014, 0.8872], ["O", 0.0512, 0.0342, 0.6071], ["Zr", 0.1453, 0.1034, 0.907], ["Zr", 0.6793, 0.1757, 0.5509], ["O", 0.9084, 0.3991, 0.6064], ["O", 0.5155, 0.388, 0.6849], ["O", 0.0431, 0.4909, 0.7919], ["O", 0.4975, 0.169, 0.5706], ["O", 0.3986, 0.7243, 0.7095], ["O", 0.2732, 0.5301, 0.7517], ["O", 0.3382, 0.1578, 0.8748]]}, "definitions": "The barrier for holes is the channel's valence edge less the insulator's, and that for electrons is the insulator's conduction edge less the channel's. By our own rule, the glass's valence edge passes over one filled level for every 20 anions, which in oxides usually puts it 0.2 to 0.7 eV under the highest, and with nitrogen can put it further. Its conduction edge passes over up to as many empty levels that are spread over fewer than ten atoms.", "run_times": ["r²SCAN and HSE06 on the channel's crystal in our DFT code (8 atoms): 26 s on 16 vCPUs (Intel Xeon).", "melt, quench and vibrations of the glass with PET-MAD, 6 runs (99 atoms): 888 to 1,535 s each on 4 vCPUs (AMD EPYC, Intel Xeon).", "r²SCAN relaxation of the glass in our DFT code, 6 runs (99 atoms): 70 to 394 s each on 16 vCPUs (AMD EPYC, Intel Xeon).", "levels of the glass in our DFT code, once with HSE06 and twice with dielectric-dependent PBE0, 6 runs (99 atoms): 195 to 486 s each on 16 vCPUs (AMD EPYC, Intel Xeon).", "melt and quench of the insulator on the channel with PET-MAD, 10 runs (215 atoms): 505 to 852 s each on 16 vCPUs (AMD EPYC, Intel Xeon).", "r²SCAN dynamics of the stack in our DFT code, 390 runs (215 atoms): 417 to 3,353 s each on 16 vCPUs (AMD EPYC, Intel Xeon).", "r²SCAN relaxation of the stack in our DFT code, 20 runs (215 atoms): 92 to 447 s each on 16 vCPUs (AMD EPYC, Intel Xeon)."]}